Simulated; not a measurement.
{"formula": "Cs3LaI6", "space_group": "P4_2/m", "property": "point defect", "of": {"defect": "I vacancy", "site": ["I", "4j", 0.2891, 0.5748, 0]}, "method": {"name": "r²SCAN+rVV10 supercell at one k-point, searched from several starting structures in PBEsol, corrected for its size, and set against HSE06's band edges", "program": "VASP 6.6.1, with our DFT code for the band edges and the permittivity, and pydefect 0.10.1 for the correction", "known_error": "Seven anion vacancies' levels were 0.6 eV from measured ones on average; formation energies were 0.5 eV off for Schottky and Frenkel pairs, nearly all in halides, and a like calculation of neutral oxygen vacancies was 0.8 eV off."}, "notes": ["The remaining notes are on the crystal's structure and ground state.", "The gap of a halide in r²SCAN+rVV10 is typically 25 to 35% too narrow, by our tests.", "With spin–orbit coupling a gap in r²SCAN+rVV10 is usually too narrow, so it needn't be nearer the real one than the gap without."], "caution": "Some of these results are doubtful; see the notes after them.", "values": {"stable_charges": null, "transition_levels": null, "formation_energy_with_fermi_level_at_valence_band_top_eV": null, "formation_energy_with_fermi_level_in_mid_gap_eV": null}, "structure": {"cell": {"a": 10.542, "c": 8.645}, "sites": [["Cs", "2a", 0, 0, 0], ["Cs", "4j", 0.4062, 0.2314, 0], ["La", "2c", 0, 0.5, 0], ["I", "4j", 0.2891, 0.5748, 0], ["I", "8k", 0.0675, 0.2965, 0.2557]], "relaxed_in": "r²SCAN+rVV10", "starting_structure": "a calculated one from the Materials Project"}, "ground_state": {"method": "r²SCAN+rVV10", "program": "our DFT code", "energy_above_hull_meV_per_atom": 0, "magnetic_order": "none"}, "notes_on_the_results": {"notes": ["Charges from +1 to −1 were calculated, in a supercell of 60 atoms whose images lie 10.5 Å apart. There, at one mean-value k-point, away from Γ, VASP relaxed eight defect structures with PBEsol, and then, with r²SCAN+rVV10, the best at each charge that the defect held. A relaxation stops, often at its first step in the second functional, once it is predicted to gain under 4 meV more in the first or 8 meV in the second, and that gain is counted. One that runs out of steps may have up to 50 meV left. The size correction (after Kumagai and Oba) uses a static permittivity of 6.6 to 11.0 by axis. Of two sites it is on the one that is lowest at a charge of +1, by 0.09 eV in PBEsol. Its other charges were started only there, and on another site its levels may differ.", "The band edges are HSE06's, by our DFT code, 4.2 eV apart. Aligned by the mean electrostatic potential, HSE06's valence-band top lies 0.36 eV below r²SCAN+rVV10's, and its conduction-band bottom 0.16 eV above r²SCAN+rVV10's, whose gap is 3.72 eV with the supercell's settings. These values leave out spin–orbit coupling, which narrows the ground state's gap by 0.30 eV. Unless it is said below, a deep level stays put while those edges move, so its depth changes by that edge's shift.", "The defect's levels aren't settled, since at a charge of 0 and −1 a run didn't finish or didn't settle.", "The study goes on without counting those runs of the defect, so none of the numbers below is settled. As the Fermi level rises through the gap, the defect's charge goes from +1 to 0. (+1/0) lies 2.71 eV above the valence-band top and 1.52 eV below the conduction-band bottom: its electron traps itself on a single La (one with 5 I neighbours). That comes from the closed shell's own orbital, counted from the band edge, which avoids the self-interaction that spreads such a carrier. This level moves with that edge, so HSE06's shift is no part of its depth. A missing state could only deepen the donor level.", "At a charge of +1, its nearest La (at first 3.15 Å away) moves about 0.45 Å outwards, and its 2 nearest Cs (at first 3.82 Å away) move about 0.1 Å outwards. At a charge of 0 the defect has the trapped electron. 100% of its orbital is on one La. The La's 5 bonds to I, of 3.03 to 3.13 Å, lengthen by between 0.16 and 0.20 Å.", "Formation energy, not settled: −0.23 eV with the Fermi level in mid-gap (−2.35 eV at the valence-band top and 0.36 eV at the conduction-band bottom), under the conditions of growth that favour the defect most, with a chemical potential, counted from the element at 0 K, of −2.29 eV for I, in equilibrium with solid CsI from the Materials Project and solid LaI₂ (structure by analogy). Under the conditions that favour it least, it costs 1.23 eV more. Where the energy is below zero, the defect would form until it had moved the Fermi level.", "At a charge of 0 the defect can capture a hole from the valence-band top, which frees 2.71 eV. Its luminescence isn't settled, since its levels aren't, so these numbers are only for information. The atoms then move, by 10.0 amu^½ Å in mass-weighted distance, and give 0.74 eV to phonons, so the emission peaks at 1.97 eV. Of that relaxation, 0.08 eV is the correction for the cell's size, mostly for the ions' polarisation beyond it. The motion and its forces are only those within the cell. By the forces that set off that motion, the phonons' mean energy is 12 meV, and so the Huang–Rhys factor is 61. That makes the band 0.22 eV wide at half its height in the cold, and 0.46 eV at 300 K. The two states' parabolas cross 1.3 eV up, which is the classical barrier to capture without light. Any error in HSE06's gap passes into these energies.", "At a charge of 0 and −1 at least one starting structure didn't settle, or rearranged the whole cell, and is left out. Much of the conduction-band bottom lies on La, whose 4f levels r²SCAN+rVV10 misplaces, so the defect's levels are less sure than usual.", "The remaining notes are on the crystal's structure and ground state.", "The ground state's band edges weren't searched for again with spin–orbit coupling, so its gap with that may be too wide."]}, "run_times": {"this_property": ["Our DFT code, r²SCAN single point (20 atoms, 3×3×3 k-mesh): 19 s on 4 vCPUs (AMD EPYC).", "Our DFT code, r²SCAN single point (20 atoms, 54 k-points): 11 s on 16 vCPUs (AMD EPYC).", "Our DFT code, r²SCAN single point with band energies, 3 runs (20 atoms): from 18 s (3×3×3 k-mesh, bands at 24 k-points) to 33 s (3×3×3 k-mesh, bands at 34 k-points) on 16 vCPUs, summing to 70 s.", "Our DFT code, HSE06 single point with band energies (20 atoms, 8 k-points, bands at 1 k-point): 4.3 min on 32 vCPUs (Intel Xeon).", "Our DFT code, r²SCAN DFPT Γ-point phonons, permittivity and Born charges with their ground state (20 atoms, 3×3×3 k-mesh, further k-points of its own for the field's response): 81 s on 16 vCPUs (AMD EPYC).", "pydefect, finite-size charge corrections, 9 runs: 2 to 4 s each on 4 vCPUs, summing to 25 s.", "Its runs, timed or not, include those on the perfect crystal, and any on an element, but not those behind its hull of competing phases."]}}